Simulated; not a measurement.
{"formula": "Ba2Mg4Zn3Al", "space_group": "P-4m2", "property": "plasma frequency and Fermi velocity", "method": {"name": "r²SCAN", "program": "The DFT code and BoltzTraP2 26.3.1", "known_error": "In our tests on 28 metals, its plasma frequencies missed the measured ones by 13% in the median and were mostly too high, most of all in the magnets Fe and FeSn, at 1.7 and 2.6 times the measured."}, "notes": ["BoltzTraP2 interpolated the bands from 1281 irreducible k-points. The sums over the Fermi surface are at 300 K, without spin–orbit coupling. The plasma frequency is Drude's, unscreened. All electrons are taken to have one mean free path λ, which isn't calculated. Correlations that make electrons heavier are left out.", "These are the figures of the magnetic order that is given, and can change much with that order.", "The remaining notes are on the crystal's structure and ground state.", "r²SCAN can give a metal moments that are too large, or that the real one lacks, and can choose the wrong order."], "caution": "The crystal's structure or ground state is in some doubt; see the notes after the results.", "structure": {"cell": {"a": 4.913, "c": 11.042}, "sites": [["Ba", "2g", 0, 0.5, 0.2596], ["Mg", "1a", 0, 0, 0], ["Mg", "1b", 0.5, 0.5, 0], ["Mg", "2g", 0, 0.5, 0.6291], ["Zn", "1c", 0.5, 0.5, 0.5], ["Zn", "2g", 0, 0.5, 0.8805], ["Al", "1d", 0, 0, 0.5]], "relaxed_in": "r²SCAN", "starting_structure": "a calculated one from the Alexandria database"}, "values": {"plasma_frequency_eV": 3.41, "rms_fermi_velocity_1e5_m_per_s": 4.6, "resistivity_times_mean_free_path_1e-16_ohm_m2": 21.5, "lowest_plasma_frequency_eV": 2.13, "highest_plasma_frequency_eV": 3.9, "resistivity_times_mean_free_path_along_best_axis_1e-16_ohm_m2": 16.8, "resistivity_times_mean_free_path_along_worst_axis_1e-16_ohm_m2": 47.8, "spin_polarisation_of_current_percent": -1}, "ground_state": {"method": "r²SCAN", "program": "dft", "energy_above_hull_meV_per_atom": 89, "magnetic_order": "ferromagnetic", "kind_of_order_is_decided_in_this_method": false}, "notes_on_the_results": {"notes": ["The plasma frequency is 3.90 eV in the ab plane and 2.13 along c, with a root mean square of 3.41.", "The resistivity times λ is 16.8 × 10⁻¹⁶ Ω m² in the ab plane and 47.8 along c, with a harmonic mean of 21.5.", "The mean plasma frequency is 2.40 eV for the majority spin and 2.42 eV for the minority spin, which add in squares. In these sums the two spins have 0.29 and 0.27 states per eV and atom, with root-mean-square velocities of 4.48 and 4.73 × 10⁵ m/s. With one relaxation time, the current's spin polarisation is 1%, in favour of the minority spin.", "The remaining notes are on the crystal's structure and ground state.", "The magnetic order is undecided, since no order with opposed spins was tried."]}, "run_times": {"this_property": ["r²SCAN single point with band energies, 10 runs (10 atoms, 300 k-points, spin-polarised): from 21 s (bands at 40 k-points) to 70 s (bands at 640 k-points) on 16 vCPUs (AMD EPYC), summing to 7.8 min.", "BoltzTraP2, band interpolation and Boltzmann transport, 5 runs (10 atoms): from 4 s (14 bands, 40 irreducible k-points) to 20 s (16 bands, 1,281 irreducible k-points) on 4 vCPUs (AMD EPYC), summing to 45 s.", "Together these used 2.1 vCPU-hours."]}}